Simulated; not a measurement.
{"formula": "C28H28Br2N4O10Zn", "space_group": "P-1", "property": "refractive index and optical absorption", "method": {"name": "r²SCAN+rVV10 by independent particles, moved to HSE06's gap, without excitons, local fields, phonons or spin–orbit coupling", "program": "dft", "known_error": "In our tests on three crystals of molecules or rare-gas atoms the refractive index was 6 to 9% too high, partly because their relaxed cells are denser than the measured ones."}, "notes": ["Local fields, which are strong in a molecule or a molecular ion, would lower the index most along its bonds, and can halve the birefringence, though they hardly changed a carbonate's.", "The onsets rest on HSE06's gap, which is too narrow in such crystals, and leave out excitons, which lower a real edge and so take back much of that error, or reverse it. In our two tests, that gap lay 0.3 and 0.4 eV above the measured edge of absorption.", "The remaining notes are on the crystal's structure and ground state.", "In a crystal of molecules, the gap in r²SCAN+rVV10 was typically 35 to 45% narrower than by G₀W₀ in our tests."], "structure": {"cell": {"a": 7.928, "b": 10.024, "c": 10.257, "alpha": 65.56, "beta": 74.07, "gamma": 81.4}, "sites": [["N", "2i", 0.0272, 0.5849, 0.7529], ["N", "2i", 0.1592, 0.1423, 0.0136], ["H", "2i", 0.0494, 0.7548, 0.8907], ["H", "2i", 0.0182, 0.4647, 0.6287], ["H", "2i", 0.0685, 0.6882, 0.7104], ["H", "2i", 0.0526, 0.8108, 0.2393], ["H", "2i", 0.1093, 0.1512, 0.4723], ["H", "2i", 0.1564, 0.3854, 0.7536], ["H", "2i", 0.1351, 0.7253, 0.1329], ["H", "2i", 0.2214, 0.5432, 0.591], ["H", "2i", 0.3099, 0.9425, 0.2581], ["H", "2i", 0.3793, 0.0516, 0.9149], ["H", "2i", 0.3906, 0.7894, 0.7636], ["H", "2i", 0.461, 0.4032, 0.0239], ["H", "2i", 0.4138, 0.7854, 0.0802], ["H", "2i", 0.4987, 0.7219, 0.3604], ["Zn", "1a", 0, 0, 0], ["C", "2i", 0.0921, 0.2421, 0.0705], ["C", "2i", 0.1101, 0.4889, 0.6777], ["C", "2i", 0.1189, 0.4506, 0.1387], ["C", "2i", 0.1784, 0.0295, 0.6884], ["C", "2i", 0.1958, 0.3392, 0.0759], ["C", "2i", 0.2493, 0.9919, 0.4508], ["C", "2i", 0.2705, 0.9471, 0.5955], ["C", "2i", 0.3332, 0.134, 0.9608], ["C", "2i", 0.3311, 0.9092, 0.3675], ["C", "2i", 0.3753, 0.8222, 0.6526], ["C", "2i", 0.3761, 0.3305, 0.0203], ["C", "2i", 0.4353, 0.7859, 0.425], ["C", "2i", 0.4462, 0.2256, 0.9627], ["C", "2i", 0.4568, 0.7437, 0.5673], ["O", "2i", 0.0911, 0.1464, 0.6289], ["O", "2i", 0.1307, 0.8194, 0.1426], ["O", "2i", 0.1514, 0.1116, 0.3922], ["O", "2i", 0.1889, 0.978, 0.8209], ["O", "2i", 0.1886, 0.57, 0.091], ["Br", "2i", 0.4023, 0.4266, 0.3515]], "relaxed_in": "r²SCAN+rVV10", "starting_structure": "a measured one from the Crystallography Open Database"}, "values": {"refractive_index_at_long_wavelengths": 1.77, "electronic_permittivity": 3.13, "refractive_index_at_589_nm": 1.82, "refractive_index_at_589_nm_by_polarisation": {"at 40° from a": 1.69, "at 28° from c": 1.79, "at 36° from b": 1.96}, "birefringence_at_long_wavelengths": 0.235, "birefringence_at_589_nm": 0.266, "abbe_number": 22, "onset_of_direct_absorption_at_1_per_μm_eV": 3.95, "onset_above_band_gap_eV": 0.51, "onset_of_direct_absorption_at_10_per_μm_eV": 4.19, "direct_absorption_at_589_nm_per_μm": 0, "efficiency_of_an_ideal_solar_cell_0.5_μm_thick_by_direct_absorption_percent": 0.5}, "ground_state": {"method": "r²SCAN+rVV10", "program": "dft", "energy_above_hull_meV_per_atom": 207, "magnetic_order": "none"}, "notes_on_the_results": {"notes": ["Every transition is moved up by 0.78 eV, which makes the least direct gap 3.50 eV, as in HSE06. The band gap in HSE06 is 3.44 eV, and without phonons nothing is absorbed between the two.", "The transition across r²SCAN+rVV10's least direct gap, at Γ, is forbidden or nearly so: its Kane energy 2|p|²/m is under 0.01 eV. The first transition at that point whose mean Kane energy is 1 eV or more lies 1.54 eV higher.", "Direct absorption that is under 1 per μm, but can still matter in a thick piece, begins at the least direct gap of 3.50 eV.", "Some polarisation reaches 1 per μm at 3.60 eV, and at 4.19 eV all of them do, a spread of 0.59 eV. The first polarisation lies at 52° from c and the last at 42° from a, 56° apart. In between, the strongest absorption falls back to 0.55 per μm, at 3.75 eV.", "Up to 11 eV, the mean ε₂, smoothed by 0.1 eV, has 6 peaks, of which the lowest in energy and the most prominent are 1.7 at 4.3 eV, 4.0 at 5.6 eV, 3.0 at 6.7 eV and 1.8 at 8.7 eV.", "The remaining notes are on the crystal's structure and ground state.", "Its volume ends 6% smaller than in the measured structure from which it began. The calculation leaves out thermal and zero-point expansion."]}, "run_times": {"this_property": ["HSE06 single point with band energies (73 atoms, 12 k-points, bands at 6 k-points): 82 s on 32 vCPUs (Intel Xeon).", "r²SCAN+rVV10 single point with independent-particle optics (73 atoms, 36 k-points, 297 bands, k·p interpolation between the k-points): 1.8 min on 16 vCPUs (Intel Xeon).", "r²SCAN+rVV10 single point with independent-particle optics (73 atoms, 36 k-points, 1 k-point for the optics, 102 empty bands): 59 s on 16 vCPUs (Intel Xeon).", "Together these used 88 vCPU-minutes."]}}